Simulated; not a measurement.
{"formula": "Na8SnP4", "space_group": "Fd-3m", "property": "electric field gradients and quadrupole couplings", "method": {"name": "r²SCAN", "program": "dft", "known_error": "In our tests on 74 crystals, 83 quadrupole couplings of various elements lay typically 10% from the measured ones, and within 25% four times in five, though small ones can be far off."}, "notes": ["The gradients are for atoms at rest. Vzz is the tensor's principal value of largest size. A coupling is the size of eQVzz/h, for the isotope's tabulated quadrupole moment Q (Stone, IAEA, INDC(NDS)-0833, 2021). A site's number counts its element's sites in the structure's order.", "Spin–orbit coupling is left out, which can move the gradients at and beside Sn. In our tests it moved some heavy elements' by next to nothing, and Bi's in Bi₂Se₃ by over half."], "structure": {"origin_choice": 2, "cell": {"a": 13.6}, "sites": [["Na", "16c", 0, 0, 0], ["Na", "48f", 0.4005, 0.125, 0.125], ["Sn", "8a", 0.125, 0.125, 0.125], ["P", "32e", 0.2334, 0.2334, 0.2334]], "relaxed_in": "r²SCAN", "starting_structure": "a guess, made by putting other elements into another crystal's structure, and relaxing or resizing it with learned potentials"}, "values": {"sites": {"Na1": {"Vzz_1e21_V_per_m2": -0.31, "asymmetry": 0.0, "Vzz_axis": "along ⟨111⟩ (towards a neighbouring Sn)", "isotope": "23Na", "quadrupole_coupling_size_MHz": 0.779, "highest_NQR_line_MHz": 0.39}, "Na2": {"Vzz_1e21_V_per_m2": -1.01, "asymmetry": 0.12, "Vzz_axis": "along ⟨110⟩", "isotope": "23Na", "quadrupole_coupling_size_MHz": 2.55, "highest_NQR_line_MHz": 1.28}, "Sn": {"Vzz_1e21_V_per_m2": 0.0}, "P": {"Vzz_1e21_V_per_m2": 8.11, "asymmetry": 0.0}}}, "ground_state": {"method": "r²SCAN", "program": "dft", "energy_above_hull_meV_per_atom": 0, "magnetic_order": "none"}, "notes_on_the_results": {"notes": ["The remaining notes are on the crystal's structure and ground state.", "At its size, the gap in r²SCAN is typically 20 to 40% too narrow, by our tests, and can be under half the real one."]}, "run_times": {"this_property": ["r²SCAN single point with electric field gradients (26 atoms, 4×4×4 k-mesh): 15 s on 4 vCPUs (Intel Xeon)."]}}